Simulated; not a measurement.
{"formula": "Ba2In2O5", "space_group": "Ima2", "property": "barrier to an ion's migration", "of": {"ion": "O", "charge": -2, "mechanism": "interstitial", "path": "the easiest"}, "method": {"name": "r²SCAN in a supercell, on paths from nudged elastic bands in the learned potential PET-OMat", "program": "The DFT code, with UPET 0.3.1 and ASE 3.30 for the paths", "known_error": "For insulators' own interstitials we have compared only four barriers with measurements, and plain r²SCAN was 0.2 to 0.4 eV too low for F in three fluorites, and 0.06 for Ag in AgBr."}, "notes": ["Within one search, any second potential only recalculates the energies, with no atom moved, and its figures aren't given here.", "The remaining notes are on the crystal's structure and ground state.", "The gap of an oxide of Zn, Cd, In or tetravalent Sn in r²SCAN is often half the real one."], "caution": "The crystal's structure or ground state is in some doubt; see the notes after the results.", "values": {"barrier_eV": null}, "structure": {"cell": {"a": 16.709, "b": 6.135, "c": 5.983}, "sites": [["Ba", "8c", 0.1089, 0.0153, 0], ["In", "4a", 0, 0, 0.4952], ["In", "4b", 0.25, 0.5633, 0.0263], ["O", "4b", 0.25, 0.6332, 0.3687], ["O", "8c", 0.0081, 0.7459, 0.2488], ["O", "8c", 0.1371, 0.0537, 0.4742]], "relaxed_in": "r²SCAN", "starting_structure": "a calculated one from the Materials Project"}, "ground_state": {"method": "r²SCAN", "program": "dft", "energy_above_hull_meV_per_atom": 1, "magnetic_order": "none"}, "notes_on_the_results": {"notes": ["No barrier is given, since with the charge of O as a simple ion, the supercell of one of the interstitial's forms has a filled level that is no lower than the bottom of the crystal's conduction band, so the interstitial wouldn't keep that charge in r²SCAN.", "The search ran in the learned potential PET-OMat, in a supercell of 72 atoms that repeats every 8.6 Å, with the crystal's lattice held. The interstitial is made by adding O²⁻, against a uniform background charge.", "As the potential relaxes it in this supercell, without DFT, the interstitial can rest in several forms. Form A is at (0.25, 0.21, 0.24), with 2 In at 2.17 to 2.25 Å, 4 Ba at 2.82 to 3.12 Å and 6 O at 2.88 to 3.20 Å. Form B, which is 0.17 eV higher, is at (0.19, 0.15, 0.37), with 1 In at 2.11 Å and 1 O at 1.56 Å. Form C, which is 0.67 eV higher, is at (0.25, 0.03, 0.07), with 1 O at 1.51 Å. Form D, which is 0.71 eV higher, is at (0.25, 0.41, 0.38), with 1 O at 1.54 Å. In r²SCAN, form A is the lowest, and form B is 4.16 eV higher.", "Energies are counted from the interstitial's lowest form, and the potential's values, in the same supercell, are in brackets. Those values, all of the potential's other figures below and the lengths of the hops come from structures that the potential relaxed and DFT didn't. The interstitial's hops calculated in r²SCAN are one from form A to form B, of 2.57 Å, with its saddle at 0.93 eV (0.69); one from form A to form B, of 1.31 Å along ⟨112⟩, at 5.82 eV (0.48).", "DFT's steps broke off before they had settled the saddle at 5.82 eV, so that energy is only the last step's, and is no result. The potential's own energies, on structures that it relaxed and DFT didn't, give 0.69 eV in this supercell. DFT has no energy for the saddle that limits the path, so none of its figures counts as a value.", "The remaining notes are on the crystal's structure and ground state.", "Learned potentials relaxed some other structures of this formula and put them higher, and DFT didn't calculate them, so one may still be lower."]}, "run_times": {"this_property": ["The learned potential PET-MAD, relaxations and nudged elastic bands for an interstitial's hops, then single points of the smaller cell in PET-OMat (73 atoms, at least 16 paths, minima and saddles relaxed again with 289 atoms): 4.4 h on 16 vCPUs (Intel Xeon).", "The learned potential PET-OMat, relaxations and nudged elastic bands for an interstitial's hops, then single points of the smaller cell in PET-MAD (73 atoms, at least 22 paths, minima and saddles relaxed again with 289 atoms): 4.1 h on 16 vCPUs (AMD EPYC).", "The learned potential PET-OMat, finite-difference Hessian to precondition DFT's steps, 4 runs (73 atoms): 63 to 72 s each on 4 vCPUs (AMD EPYC), summing to 4.5 min.", "r²SCAN single point, 22 runs (73 atoms, 1 k-point, charged cell): 21 to 30 s each on 4 vCPUs (AMD EPYC), summing to 9.4 min.", "Together these used 137 vCPU-hours."]}}